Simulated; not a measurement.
{"formula": "Ba2Cu(PO4)2", "space_group": "C2/m", "property": "surface energy and band edges", "of": {"face": "(0 0 1)", "termination": "O, with O at 0.12 Å and Ba at 0.37 Å beneath it as cut"}, "method": {"name": "r²SCAN on a slab, with HSE06 for the band edges that are marked so", "program": "dft", "known_error": "Magnets with a gap are untested, and on ten faces of other crystals ionisation energies were on average 0.8 eV too low in r²SCAN and 0.4 eV off in HSE06, and up to 1.7 and 1.1 too low."}, "notes": ["The slab was started in the crystal's magnetic order, and no other was tried at the face.", "The moments are sizes, for each element's outermost atoms, however deep those lie. Each is within a sphere whose radius is about 0.4 of its atom's shortest bond, so a change in that bond at the face changes the value by that alone.", "The cut breaks 12.7 Ba–O (2.73 to 2.99 Å) bonds per nm², for the two new faces together.", "The slab's atoms weren't shaken in DFT, so any distortion that orders the orbitals at the face may have been missed. In our tests with a U on six faces whose ions have a choice of orbitals, shaking lowered two surface energies, by 12 and 23%.", "The slab is bare and stoichiometric. A learned potential (PET-OMat) chose its cut and starting positions, from which r²SCAN relaxed it, with its middle held. A reconstruction may have been missed.", "The remaining notes are on the crystal's structure and ground state.", "r²SCAN can choose the wrong magnetic order, or give one to a crystal that really has none."], "caution": "The crystal's structure or ground state is in some doubt; see the notes after the results.", "values": {"surface_energy_J_per_m2": 0.37, "ionisation_energy_eV": 5.77, "electron_affinity_eV": 3.88, "ionisation_energy_hse06_eV": 6.9, "electron_affinity_hse06_eV": 2.75, "gap_at_face_eV": 1.89, "tensile_surface_stress_averaged_over_directions_N_per_m": 0.9, "outer_atoms_move_out_from_slab_middle_A": {"O": -0.04}, "moment_within_spheres_of_topmost_atoms_μB": {"Cu": 0.68}, "their_moment_within_spheres_in_the_crystal_μB": {"Cu": 0.68}}, "structure": {"cell": {"a": 12.198, "b": 5.144, "c": 6.894, "beta": 105.61}, "sites": [["Ba", "4i", 0.3261, 0, 0.2854], ["Cu", "2a", 0, 0, 0], ["P", "4i", 0.3673, 0, 0.7987], ["O", "4i", 0.2455, 0, 0.6585], ["O", "4i", 0.4539, 0, 0.6768], ["O", "8j", 0.1215, 0.256, 0.0624]], "relaxed_in": "r²SCAN", "starting_structure": "a calculated one from the Materials Project", "slab": {"atoms": 78, "thickness_A": 19.9, "surface_cell": {"a": 6.62, "b": 9.84, "gamma": 105.5}}}, "ground_state": {"method": "r²SCAN", "program": "dft", "energy_above_hull_meV_per_atom": 0, "magnetic_order": "antiferromagnetic"}, "notes_on_the_results": {"notes": ["The remaining notes are on the crystal's structure and ground state.", "Without a U, the gap in r²SCAN of a compound with moments on an open d shell can be several times too narrow."]}, "run_times": {"this_property": ["The learned potential PET-OMat, first guess at the structure, which DFT may not use (26 atoms): 12 s on 4 vCPUs (AMD EPYC).", "The learned potential PET-OMat, screening and relaxations of candidate slabs, 4 runs: from 2.3 min (at most 96 atoms, 1 face) to 9.2 min (at most 96 atoms, 11 faces) on 16 vCPUs, summing to 19 min.", "r²SCAN relaxation in a fixed cell, 6 runs (spin-polarised, cell with vacuum): from 46 s (52 atoms, 4 k-points, 5 steps) to 2.3 min (78 atoms, 6 k-points, 9 steps) on 16 vCPUs (AMD EPYC), summing to 7.4 min.", "r²SCAN single point, 12 runs (spin-polarised): from 10 s (26 atoms, 30 k-points) to 91 s (78 atoms, 12 k-points, cell with vacuum) on 16 vCPUs (AMD EPYC), summing to 8.1 min.", "r²SCAN single point with band energies, 4 runs (spin-polarised): from 10 s (26 atoms, 18 k-points, bands at 1 k-point) to 3.9 min (78 atoms, 12 k-points, bands at 17 k-points, cell with vacuum) on 16 vCPUs (AMD EPYC), summing to 9.4 min.", "HSE06 single point with band energies (26 atoms, 18 k-points, bands at 5 k-points, spin-polarised): 72 s on 16 vCPUs (AMD EPYC).", "HSE06 single point, 3 runs (52 atoms, 4 k-points, spin-polarised, cell with vacuum): 46 to 65 min each on 16 vCPUs (AMD EPYC), summing to 2.8 h.", "Together these used 57 vCPU-hours.", "These runs were for 3 cuts of its faces together."]}}